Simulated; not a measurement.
{"formula": "LaPS", "space_group": "Pnma", "property": "point defect", "of": {"defect": "La vacancy", "site": ["La", "4c", 0.483, 0.25, 0.8504]}, "method": {"name": "r²SCAN supercell at one k-point, searched from several starting structures in PBEsol, corrected for its size, and set against HSE06's band edges", "program": "VASP 6.6.1, with our DFT code for the band edges and the permittivity, and pydefect 0.10.1 for the correction", "known_error": "This sort of defect wasn't checked systematically, but donors' levels deeper than 0.1 eV were 0.4 eV from measured ones on average, and anion vacancies' 0.6 eV; formation energies were 0.5 eV off for Schottky and Frenkel pairs, nearly all in halides, and a like calculation of neutral oxygen vacancies was 0.8 eV off."}, "notes": ["Aligned by the mean electrostatic potential, HSE06's valence-band top lies 0.26 eV below r²SCAN's, and its conduction-band bottom 0.01 eV below r²SCAN's, whose gap is 0.49 eV with the supercell's settings. Unless it is said below, a deep level stays put while those edges move, so its depth changes by that edge's shift.", "Two or more of the vacancy's holes can bond the anions around it in many ways, and the search began from few of those. In our tests on cations' vacancies a wider one lowered some states by over 1 eV, and changed the stable charges of 25 of 38, mostly by adding a positive one low in the gap. So at the charges that hold that many holes the energy may be too high, and a stable charge or a level may be missing or wrong."], "caution": "Some of these results are doubtful; see the notes after them.", "values": {"host_band_gap_eV": 0.74, "stable_charges": [0, -1, -2], "further_charges_may_be_stable": true, "transition_levels": [{"charges": "0/-1", "above_valence_band_eV": null, "below_conduction_band_eV": null}, {"charges": "-1/-2", "above_valence_band_eV": 0.72, "below_conduction_band_eV": 0.01}], "formation_energy_with_fermi_level_at_valence_band_top_eV": {"0": null, "-1": 2.83, "-2": 3.56, "-3": 4.51}, "formation_energy_with_fermi_level_in_mid_gap_eV": 2.46, "growth_for_these_energies": {"favours_the_defect": "most", "chemical_potentials_from_elements_at_0_K_eV": {"La": -4.54}, "in_equilibrium_with": ["elemental P", "solid La₂S₃ from the Materials Project"]}, "opposite_growth": {"chemical_potentials_from_elements_at_0_K_eV": {"La": -3.26}, "in_equilibrium_with": ["solid La₃PS₃ (structure by analogy)", "solid La₆P₅S from Alexandria"], "adds_to_formation_energy_eV": 1.28}, "unpaired_electrons": {"-1": 0, "-2": 1}}, "structure": {"cell": {"a": 5.737, "b": 5.636, "c": 17.342}, "sites": [["La", "4c", 0.0163, 0.25, 0.1374], ["La", "4c", 0.483, 0.25, 0.8504], ["P", "8d", 0.1879, 0.0497, 0.503], ["S", "4c", 0.0144, 0.25, 0.311], ["S", "4c", 0.4876, 0.25, 0.6801]], "relaxed_in": "r²SCAN", "starting_structure": "a calculated one from the Materials Project"}, "ground_state": {"method": "r²SCAN", "program": "our DFT code", "energy_above_hull_meV_per_atom": 0, "magnetic_order": "none"}, "notes_on_the_results": {"notes": ["Charges from +3 to −3 were calculated, in a supercell of 96 atoms whose images lie 11.5 Å apart. There, at one mean-value k-point, away from Γ, VASP relaxed 14 defect structures with PBEsol, and then, with r²SCAN, the best at each charge that the defect held. A relaxation stops, often at its first step in the second functional, once it is predicted to gain under 4 meV more in the first or 8 meV in the second, and that gain is counted. One that runs out of steps may have up to 50 meV left. The size correction (after Kumagai and Oba) uses a static permittivity of 16.2 to 17.2 by axis. Of two sites it is on the one that is lowest at a charge of +1, by 0.14 eV in PBEsol. Its other charges were started only there, and on another site its levels may differ.", "The level (0/−1) isn't settled: at a charge of 0, not every starting structure settled in the search for a distortion that traps its hole. It isn't known whether the defect can turn positive.", "At a charge of −1, its 5 nearest S (at first 2.89 to 2.95 Å away) move about 0.05 Å outwards, and its 4 nearest P (at first 3.02 to 3.29 Å away) move by up to 0.2 Å outwards and 0.6 Å inwards. At a charge of −2, with one unpaired electron and 41% of the atoms' spin on two P, its 5 nearest S (at first 2.89 to 2.95 Å away) move about 0.05 Å outwards, and its 4 nearest P (at first 3.02 to 3.29 Å away) move by up to 0.1 Å outwards and 0.2 Å inwards.", "Much of the conduction-band bottom lies on La, whose 4f levels r²SCAN misplaces, so the defect's levels are less sure than usual. That near the conduction-band bottom, and at so high a charge, (−1/−2) may not lie in the gap at all, given the error of the correction for the cell's size.", "These further numbers aren't settled. At a charge of 0 the search for a trapped hole found one that is bound by 0.00 eV, but its level reached the gap's other edge, where this method can't follow it. The distortion that traps the hole costs 0.56 eV, so that its light would peak at 0.18 eV. With a calculated band mass of 2.6 free-electron masses, a hydrogen-like model would bind the hole at a charge of 0 by roughly 0.12 eV.", "These numbers aren't settled, and are only for information. With the Fermi level at the valence-band top, the formation energy came out at 2.71 eV or less at a charge of 0. A bound isn't a run's energy, but that of the next charge with a weakly bound carrier added.", "The remaining notes are on the crystal's structure and ground state.", "Learned potentials relaxed some other structures of this formula and put them higher, and DFT didn't calculate them, so one may still be lower.", "In r²SCAN, a gap as narrow as this crystal's is often half the real one, or less."]}, "run_times": {"this_property": ["Our DFT code, r²SCAN single point (24 atoms, 18 k-points): 19 s on 4 vCPUs (AMD EPYC).", "Our DFT code, HSE06 single point with band energies (24 atoms, 18 k-points, bands at 5 k-points): 3.4 min on 32 vCPUs (AMD EPYC).", "Our DFT code, r²SCAN single point with band energies (24 atoms, 36 k-points, bands at 4 k-points): 34 s on 4 vCPUs (AMD EPYC).", "Our DFT code, r²SCAN DFPT Γ-point phonons, permittivity and Born charges with their ground state (24 atoms, 50 k-points, further k-points of its own for the field's response): 3.5 min on 16 vCPUs (AMD EPYC).", "pydefect, finite-size charge corrections, 24 runs: 2 to 4 s each on 4 vCPUs, summing to 71 s.", "Its runs, timed or not, include those on the perfect crystal, and any on an element, but not those behind its hull of competing phases."]}}